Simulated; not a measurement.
{"formula": "C17H14O6S", "space_group": "P-1", "property": "relaxed structure and formation energy", "method": {"name": "r²SCAN+rVV10", "program": "dft", "known_error": "On molecular and organic crystals with hydrogen in our tests, none with a Hubbard U, it put 14 formation energies 0.1 eV per atom below their measured enthalpies, and made volumes 5% too small, on average. Its competing phases and elements may have used any of our builds. Put on one zero, their energies agreed within 0.13 meV per atom in nine of ten, but about one magnetic run in fifty ended in another state."}, "notes": ["The hull is built from a list of measured and predicted phases of these elements, in the same method. Most of those were relaxed by a learned potential and then loosely by DFT, which in a few left the potential's cell as it was.", "The formation energy leaves out zero-point energy, which matters with so much hydrogen.", "The cohesive energy is relative to free atoms, and not to free molecules.", "An organic compound can lie far above the hull and still keep, since its bonds change only over high barriers.", "The groups are judged by their atoms' distances, and leave out bonds to metals.", "A label such as C1 counts that element's sites, in the structure's order.", "The formation energy is relative to graphite, H₂ molecules, O₂ molecules and orthorhombic S₈.", "Our list of phases has no other structure of this formula, so none was compared.", "In a crystal of molecules, the gap in r²SCAN+rVV10 was typically 35 to 45% narrower than by G₀W₀ in our tests."], "structure": {"cell": {"a": 7.722, "b": 9.011, "c": 10.79, "alpha": 98.33, "beta": 93.27, "gamma": 92.82}, "sites": [["C", "2i", 0.0159, 0.2449, 0.0965], ["C", "2i", 0.0744, 0.5103, 0.8219], ["C", "2i", 0.0872, 0.5542, 0.155], ["C", "2i", 0.1117, 0.6652, 0.8542], ["C", "2i", 0.1399, 0.0599, 0.6809], ["C", "2i", 0.1775, 0.3098, 0.0772], ["C", "2i", 0.2002, 0.9625, 0.5701], ["C", "2i", 0.2129, 0.4653, 0.1046], ["C", "2i", 0.1946, 0.8106, 0.5637], ["C", "2i", 0.2739, 0.1829, 0.4601], ["C", "2i", 0.2672, 0.0283, 0.467], ["C", "2i", 0.2618, 0.713, 0.4628], ["C", "2i", 0.3349, 0.2382, 0.3568], ["C", "2i", 0.3245, 0.9315, 0.3655], ["C", "2i", 0.3554, 0.4728, 0.7495], ["C", "2i", 0.3896, 0.137, 0.2587], ["C", "2i", 0.3848, 0.9838, 0.26], ["H", "2i", 0.0116, 0.875, 0.9282], ["H", "2i", 0.0508, 0.141, 0.6527], ["H", "2i", 0.077, 0.993, 0.7437], ["H", "2i", 0.1105, 0.6749, 0.176], ["H", "2i", 0.1412, 0.7558, 0.637], ["H", "2i", 0.2385, 0.7162, 0.8432], ["H", "2i", 0.2294, 0.2607, 0.5363], ["H", "2i", 0.25, 0.1259, 0.7335], ["H", "2i", 0.3395, 0.3576, 0.3525], ["H", "2i", 0.3363, 0.5163, 0.085], ["H", "2i", 0.3471, 0.5448, 0.6765], ["H", "2i", 0.4163, 0.5349, 0.8365], ["H", "2i", 0.4301, 0.3767, 0.7187], ["H", "2i", 0.4276, 0.9068, 0.1827], ["O", "2i", 0.1863, 0.4134, 0.7708], ["O", "2i", 0.2747, 0.0457, 0.985], ["O", "2i", 0.2703, 0.5781, 0.4546], ["O", "2i", 0.3244, 0.7804, 0.365], ["O", "2i", 0.4618, 0.1948, 0.1589], ["O", "2i", 0.4605, 0.2706, 0.9569], ["S", "2i", 0.3432, 0.1959, 0.0293]], "relaxed_in": "r²SCAN+rVV10", "before_relaxation": {"source": "a measured one from the Crystallography Open Database", "space_group": "P-1", "cell": {"a": 7.98, "b": 9.223, "c": 10.968, "alpha": 99.05, "beta": 90.29, "gamma": 93.94}, "sites": [["C", "2i", 0.0147, 0.2473, 0.0971], ["C", "2i", 0.0718, 0.5125, 0.8236], ["C", "2i", 0.0891, 0.5482, 0.1585], ["C", "2i", 0.1106, 0.663, 0.857], ["C", "2i", 0.144, 0.0508, 0.6833], ["C", "2i", 0.1759, 0.3082, 0.0834], ["C", "2i", 0.2087, 0.9585, 0.5706], ["C", "2i", 0.2134, 0.4601, 0.112], ["C", "2i", 0.214, 0.8121, 0.5629], ["C", "2i", 0.2664, 0.1773, 0.461], ["C", "2i", 0.2681, 0.0267, 0.4669], ["C", "2i", 0.2809, 0.7199, 0.4586], ["C", "2i", 0.3214, 0.2345, 0.3582], ["C", "2i", 0.3279, 0.9363, 0.3638], ["C", "2i", 0.3493, 0.4697, 0.7535], ["C", "2i", 0.379, 0.1389, 0.2591], ["C", "2i", 0.3832, 0.99, 0.2594], ["H", "2i", 0.0095, 0.8536, 0.9245], ["H", "2i", 0.0523, 0.1035, 0.66], ["H", "2i", 0.1057, 0.9884, 0.7412], ["H", "2i", 0.1127, 0.6494, 0.1781], ["H", "2i", 0.1724, 0.7679, 0.6282], ["H", "2i", 0.2193, 0.703, 0.8487], ["H", "2i", 0.2273, 0.24, 0.5279], ["H", "2i", 0.2324, 0.1196, 0.7206], ["H", "2i", 0.32, 0.3346, 0.3552], ["H", "2i", 0.3207, 0.5008, 0.0999], ["H", "2i", 0.3472, 0.5315, 0.6909], ["H", "2i", 0.3963, 0.5257, 0.8286], ["H", "2i", 0.4167, 0.3887, 0.7267], ["H", "2i", 0.4218, 0.928, 0.1918], ["O", "2i", 0.1825, 0.4149, 0.7749], ["O", "2i", 0.2687, 0.0484, 0.996], ["O", "2i", 0.2954, 0.5898, 0.4488], ["O", "2i", 0.3352, 0.7876, 0.3613], ["O", "2i", 0.4471, 0.1994, 0.1586], ["O", "2i", 0.4508, 0.2635, 0.9592], ["S", "2i", 0.3364, 0.195, 0.0351]]}}, "values": {"formation_energy_eV_per_atom": -0.276, "energy_above_hull_meV_per_atom": 247, "cohesive_energy_eV_per_atom": 5.12, "band_gap_eV": 2.82, "gap_is_direct": false, "least_direct_gap_eV": 2.85, "density_g_per_cm3": 1.55, "volume_Å3_per_atom": 9.74, "magnetic_order": "none", "covalent_groups_of_non_metals_per_formula_unit": {"C17H14O6S": 1}, "dimensions_of_bonding": 0, "is_polar": false, "nearest_neighbours_Å": {"C–H": 1.08, "C–O": 1.21, "C–C": 1.36, "O–S": 1.43}, "neighbours": {"C1, C3, C4, C8, C9, C10, C13 and C17": "1 H at 1.08 Å and 2 C at 1.36 to 1.44 Å (C–C–C 117 to 123°)", "C2, C14 and C16": "1 O at 1.34 to 1.39 Å and 2 C at 1.38 to 1.40 Å", "C5": "3 H at 1.09 Å and 1 C at 1.49 Å", "C6": "2 C at 1.39 and 1.40 Å (121° apart) and 1 S at 1.73 Å", "C7 and C11": "3 C at 1.36 to 1.49 Å", "C12": "2 O at 1.21 and 1.39 Å and 1 C at 1.44 Å", "C15": "3 H at 1.09 Å and 1 O at 1.43 Å", "H1, H2, H3, H4, H5, H6, H7, H8, H9, H10, H11, H12, H13 and H14": "1 C at 1.08 to 1.09 Å", "O1 and O4": "2 C at 1.34 to 1.43 Å (118 to 122° apart)", "O2 and O6": "1 S at 1.43 Å", "O3": "1 C at 1.21 Å", "O5": "1 C at 1.39 Å and 1 S at 1.63 Å (C–O–S 120°)", "S": "3 O (2 at 1.43 and 1 at 1.63 Å, the nearest two 121° apart) and 1 C at 1.73 Å"}, "lowest_mixture_of_other_formulas": [{"formula": "H2O", "space_group": "R-3", "share_of_atoms": 0.474, "formation_energy_eV_per_atom": -1.067, "structure_is_from": "the Materials Project"}, {"formula": "C", "share_of_atoms": 0.434}, {"formula": "CH4", "space_group": "I-43m", "share_of_atoms": 0.066, "formation_energy_eV_per_atom": -0.258, "structure_is_from": "the Materials Project"}, {"formula": "S", "share_of_atoms": 0.026}], "energy_above_that_mixture_meV_per_atom": 247}, "measured": ["Measured at an unlisted temperature: a = 7.980 Å, b = 9.223 Å, c = 10.968 Å, α = 99.05°, β = 90.29° and γ = 93.94° (Sinha et al., Acta Crystallographica E, 2011; COD 2232743). The relaxed volume is 6.9% smaller. In the measured cell, the relaxed fractional coordinates put every atom but H within 0.24 Å of its measured place, and every H within 0.37 Å. A measured place of H is often rough, above all where it was found with X-rays, which hardly see H and put it too near the atom that it is bonded to."], "notes_on_the_results": {"notes": ["DFT reaches this structure both by itself and after a learned potential has taken the relaxation's first steps. No distortion of lower symmetry was looked for, except any that an order of spins or orbitals brings, so the crystal may be unstable against one.", "Its volume ends 7% smaller than in the measured structure from which it began. The calculation leaves out thermal and zero-point expansion.", "The strongest bonds, judged by their lengths, form separate C₁₇H₁₄O₆S groups, and the shortest contact between those is H–H at 2.14 Å. Between atoms other than H it is C–O at 3.16 Å.", "No moments survive from a start with parallel spins.", "The band gap is indirect, from Γ to the zone-boundary point k = (0.5, −0.5, 0.5). The least direct gap lies at the zone-boundary point k = (0.5, −0.5, 0). Here k is in the reciprocal axes of the conventional cell."]}, "run_times": {"relaxation_and_ground_state": ["The learned potential PET-MAD, first guess at the structure, which DFT may not use (76 atoms): 38 s on 4 vCPUs (Intel Xeon).", "r²SCAN+rVV10 single point, 2 runs (76 atoms, spin-polarised): 17 s (12 k-points) and 24 s (18 k-points) on 16 vCPUs (AMD EPYC).", "r²SCAN+rVV10 relaxation, 4 runs (76 atoms): from 10 s (18 k-points, 2 steps) to 78 s (60 k-points, 2 steps) on 16 vCPUs, summing to 2.7 min.", "r²SCAN+rVV10 single point with band energies, 3 runs (76 atoms, 18 k-points): from 16 s (bands at 15 k-points) to 68 s (bands at 65 k-points) on 16 vCPUs, summing to 1.8 min.", "Together these used 85 vCPU-minutes."]}}